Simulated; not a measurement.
{"material": "amorphous SiO₂/largely crystalline HfO₂ with an oxide layer of 75% Ce and 25% Tc", "family": "dipole layers between amorphous silica and largely crystalline hafnia", "design": {"dopant": "Ce", "codopant": "Tc", "share": 25}, "added_cations_1e14_per_cm2": {"Ce": 5.44, "Tc": 1.81}, "method": "Learned potentials made this structure. NEP89 quenched the two films, and PET-MAD relaxed them, and then, with every mass set to 25 u, melted the middle of the stack at 5000 K, held it at 3200 K for 4.5 ps, cooled it to 1400 K in 9 ps and then to 100 K, and relaxed it. r²SCAN at 500 eV (PAW, Γ point, dipole correction) then relaxed it for up to 12 steps, towards 0.12 eV/Å. Atoms tagged 0 stayed where the potentials put them, and those tagged 2 moved as one body. The undoped stacks' and crystalline oxides' values were calculated beforehand in the DFT code, with the same PAW files. A threshold shift is the vacuum step of a blank, which is the same stack with a layer of HfO₂, less this stack's. In trials with Tc alone, no chain of bonds joined the silica to the hafnia in 8 of 11 cells. The shift of such a cell is that of two separate faces with the oxide between them, and not of a bonded gate stack.", "check_against_measurements": "This method missed its check: for six elements, differences between mean shifts were 0.32 V off, where 0.25 was allowed and predicting no change gives 0.44. That supports a large change's direction, and not its size. The other quantities are unchecked. No measured shift was compared for Ce. No measured shift was compared for Tc.", "limits": "There is no silicon channel, gate metal or fixed charge, and the layer was put at the interface by hand. The potentials have no explicit long-range electrostatics. PET-MAD's energies favour large dipoles more than r²SCAN's do, so it probably exaggerates differences between layers. The slab's free faces can set its gap. The melt's height is fixed by an assumed volume for each oxide, which the added thickness mostly repeats.", "note": "This is one small glass. Its step scatters from glass to glass by 0.6 to 1.2 V, depending on the layer, so only the mean of many is a prediction. A state's shares are as the DFT code divides it among the atoms, and another division would give other shares.", "zero_of_the_shifts": "The blank only adds HfO₂ to HfO₂, which should shift nothing, yet its vacuum step lies 0.26 ± 0.05 V from that of the stack with no layer, for an unknown cause. So the zero of these shifts is unsure by about that much, and those from the blank were mostly more negative than the measured ones.", "threshold_shift_of_all_cells_V": {"mean": -0.52, "standard_error": 0.061, "cells": 114, "mean_from_the_stack_with_no_layer": -0.253}, "r2SCAN": {"vacuum_step_hafnia_less_silica_eV": -0.636, "slab_gap_eV": 0.699, "highest_filled_state_shares": {"O": 0.93, "Si": 0.0, "Hf": 0.05, "Ce": 0.02, "Tc": 0.0}, "lowest_empty_state_shares": {"O": 0.47, "Si": 0.0, "Hf": 0.03, "Ce": 0.0, "Tc": 0.5}, "threshold_shift_V": -0.981, "largest_force_left_eV_per_angstrom": 0.263, "dopants": {"Ce": {"effective_coordination_number": 4.85, "oxygen_bond_angstrom": 2.225, "share_of_its_oxygens_on_Si": 0.3, "share_of_its_oxygens_on_Hf": 0.59}, "Tc": {"effective_coordination_number": 4.29, "oxygen_bond_angstrom": 1.758, "share_of_its_oxygens_on_Si": 0.0, "share_of_its_oxygens_on_Hf": 0.56}}, "Si_O_Si_bridges": 44, "oxygens_on_one_Si": 8, "O_O_bonds": 0}, "structure_from_the_learned_potentials": {"cell_angstrom": [10.5, 10.5, 30.0], "elements": "O O O O Si O Si O O O O O Si O O Si Si Si O Si Si O O O Si O Si O O Si O O O Si O O O O O Si Si O O Si O O O O O Si Si O O O O O O Si Si O Si O O O Si Si O O Si O O Si O O Hf Hf O O O O O O O O O Hf Hf O Hf O Hf Hf Hf Hf O O Hf O Hf O O O O O O O O Hf Hf O Hf Hf Hf O O O Hf O O O O O O Hf O Hf O O O O O O Hf Hf O O O Hf O O O O Hf Hf O O O O Ce O O O O Tc O Ce O O O Ce Ce O O O Ce O O Ce Tc O O", "tags": "101100001101111010111001000011101101111100010001011101000000111001010010112112121122211212111222212212111212222211222221211211111212212111122212111111111111111111111111111", "positions_angstrom": [[4.294, 8.184, 10.215], [8.443, 6.073, 7.726], [6.87, 6.875, 11.998], [5.47, 10.119, 11.79], [9.724, 2.888, 8.207], [2.887, 0.908, 7.912], [4.263, 3.494, 6.88], [10.034, 6.24, 5.716], [0.823, 9.268, 9.998], [1.688, 1.803, 12.815], [4.219, 4.968, 6.213], [9.851, 6.657, 10.043], [3.382, 1.82, 9.137], [5.782, 6.214, 9.55], [9.153, 8.068, 12.205], [7.697, 0.242, 5.737], [2.02, 2.622, 11.495], [8.454, 5.959, 6.093], [6.862, 1.843, 10.792], [3.988, 4.714, 11.754], [6.61, 5.761, 10.868], [3.634, 6.554, 8.074], [2.22, 6.694, 5.91], [9.192, 1.977, 9.494], [1.938, 1.7, 6.825], [7.77, 4.581, 5.502], [6.352, 8.117, 5.996], [4.83, 7.526, 5.852], [7.88, 5.035, 10.181], [5.928, 0.557, 10.506], [9.047, 2.981, 11.982], [3.028, 2.708, 6.124], [8.905, 8.832, 8.89], [9.03, 5.582, 9.161], [8.655, 2.882, 7.02], [8.161, 8.455, 17.659], [2.844, 9.578, 11.715], [3.581, 5.115, 13.279], [2.061, 1.862, 10.079], [8.496, 1.804, 10.972], [7.491, 9.409, 8.38], [9.236, 10.458, 5.293], [0.541, 7.594, 7.811], [1.336, 9.042, 11.538], [6.641, 9.567, 5.264], [3.904, 3.24, 8.472], [10.012, 4.357, 8.842], [6.71, 9.94, 9.659], [6.643, 8.289, 7.579], [4.241, 6.701, 9.565], [10.212, 4.021, 12.476], [1.132, 7.435, 11.795], [7.672, 0.173, 7.371], [0.983, 3.888, 11.453], [0.144, 10.117, 7.578], [0.609, 8.67, 5.41], [5.844, 3.1, 6.708], [0.024, 8.908, 8.659], [0.727, 7.261, 6.21], [7.322, 1.73, 5.185], [10.102, 6.902, 11.637], [3.544, 3.202, 11.513], [3.449, 5.72, 10.602], [1.306, 0.767, 5.653], [0.179, 10.134, 5.948], [4.3, 8.918, 11.68], [0.671, 2.4, 7.626], [5.662, 1.539, 16.843], [3.73, 6.478, 6.477], [7.495, 7.1, 5.451], [4.596, 1.05, 9.815], [7.357, 3.101, 6.091], [2.477, 0.722, 17.962], [7.669, 9.049, 20.888], [7.493, 7.027, 24.387], [2.885, 3.673, 21.0], [9.95, 7.183, 19.443], [8.641, 1.778, 24.815], [9.858, 5.259, 21.001], [8.967, 3.529, 23.002], [4.879, 7.301, 18.494], [7.504, 6.421, 19.796], [3.391, 5.274, 24.812], [0.994, 3.525, 22.809], [0.954, 8.777, 24.768], [6.502, 7.467, 16.932], [4.075, 1.901, 18.22], [8.642, 8.776, 24.815], [1.178, 4.488, 17.943], [6.242, 3.53, 22.802], [1.176, 0.185, 20.719], [9.004, 8.992, 19.527], [1.224, 7.097, 20.488], [7.494, 3.528, 24.388], [3.397, 8.781, 24.811], [6.201, 8.779, 24.756], [4.833, 8.78, 23.282], [5.421, 3.321, 18.866], [10.085, 8.778, 23.293], [3.396, 1.778, 24.811], [4.943, 9.013, 21.003], [3.713, 3.528, 22.994], [10.405, 0.048, 19.038], [7.748, 0.226, 19.03], [2.874, 3.644, 18.866], [3.717, 7.028, 23.002], [6.261, 0.963, 14.561], [4.832, 1.78, 23.282], [7.496, 0.026, 24.388], [0.952, 1.779, 24.77], [10.084, 1.779, 23.294], [2.246, 3.526, 24.392], [6.401, 0.085, 20.719], [9.762, 5.561, 12.46], [8.966, 7.031, 22.997], [6.196, 5.279, 24.759], [2.246, 7.028, 24.393], [6.243, 7.026, 22.8], [0.995, 7.031, 22.808], [3.971, 2.149, 14.118], [3.716, 0.03, 22.995], [2.307, 5.178, 16.354], [1.142, 2.972, 16.452], [2.251, 0.027, 24.394], [4.985, 1.919, 21.214], [4.154, 8.988, 19.235], [6.48, 5.502, 17.491], [10.151, 1.496, 21.154], [2.392, 1.71, 20.74], [0.949, 5.282, 24.76], [9.0, 1.472, 17.264], [8.639, 5.28, 24.812], [4.83, 5.277, 23.284], [9.03, 1.862, 19.51], [6.2, 1.781, 24.755], [4.824, 6.492, 15.837], [1.975, 5.345, 21.134], [6.226, 3.416, 20.684], [6.998, 7.654, 14.902], [8.969, 0.028, 23.002], [0.995, 0.027, 22.813], [6.244, 0.027, 22.802], [0.619, 1.234, 17.327], [10.08, 5.281, 23.288], [3.995, 3.11, 16.406], [1.805, 6.225, 18.756], [0.212, 2.832, 18.794], [7.505, 1.81, 20.921], [2.249, 3.769, 14.82], [6.188, 3.734, 14.741], [4.991, 0.32, 19.14], [8.724, 0.46, 11.852], [9.632, 5.183, 17.988], [8.884, 5.51, 19.553], [8.111, 3.813, 19.645], [7.442, 0.043, 16.764], [4.696, 4.763, 21.076], [0.609, 0.435, 15.522], [5.636, 4.73, 11.729], [10.298, 0.916, 13.712], [5.534, 6.305, 13.939], [8.52, 10.115, 14.571], [0.119, 3.584, 13.971], [2.316, 8.843, 20.028], [7.603, 9.083, 13.056], [10.469, 8.883, 21.147], [0.538, 9.824, 12.677], [4.484, 5.236, 17.818], [5.345, 2.312, 15.145], [5.717, 9.308, 17.059], [4.636, 8.012, 12.956]]}, "structure_after_r2SCAN": {"cell_angstrom": [10.5, 10.5, 30.0], "elements": "O O O O Si O Si O O O O O Si O O Si Si Si O Si Si O O O Si O Si O O Si O O O Si O O O O O Si Si O O Si O O O O O Si Si O O O O O O Si Si O Si O O O Si Si O O Si O O Si O O Hf Hf O O O O O O O O O Hf Hf O Hf O Hf Hf Hf Hf O O Hf O Hf O O O O O O O O Hf Hf O Hf Hf Hf O O O Hf O O O O O O Hf O Hf O O O O O O Hf Hf O O O Hf O O O O Hf Hf O O O O Ce O O O O Tc O Ce O O O Ce Ce O O O Ce O O Ce Tc O O", "tags": "101100001101111010111001000011101101111100010001011101000000111001010010112112121122211212111222212212111212222211222221211211111212212111122212111111111111111111111111111", "positions_angstrom": [[4.342, 8.249, 10.144], [8.443, 6.073, 7.726], [6.836, 7.123, 11.866], [5.496, 10.184, 11.771], [9.724, 2.888, 8.207], [2.887, 0.908, 7.912], [4.263, 3.494, 6.88], [10.034, 6.24, 5.716], [0.794, 9.32, 9.99], [2.023, 1.877, 12.998], [4.219, 4.968, 6.213], [10.015, 6.656, 10.007], [3.433, 1.801, 9.129], [5.818, 6.255, 9.481], [9.292, 8.041, 12.149], [7.697, 0.242, 5.737], [2.231, 2.579, 11.578], [8.454, 5.959, 6.093], [6.935, 1.866, 10.842], [4.079, 4.764, 11.695], [6.656, 5.912, 10.822], [3.634, 6.554, 8.074], [2.22, 6.694, 5.91], [9.215, 1.971, 9.482], [1.938, 1.7, 6.825], [7.77, 4.581, 5.502], [6.352, 8.117, 5.996], [4.83, 7.526, 5.852], [7.956, 5.184, 10.226], [6.002, 0.6, 10.496], [9.122, 3.077, 11.916], [3.028, 2.708, 6.124], [8.903, 8.794, 8.868], [9.096, 5.629, 9.15], [8.655, 2.882, 7.02], [8.049, 8.749, 17.556], [2.881, 9.745, 11.535], [3.61, 5.161, 13.198], [2.197, 1.77, 10.186], [8.574, 1.845, 10.983], [7.491, 9.409, 8.38], [9.236, 10.458, 5.293], [0.541, 7.594, 7.811], [1.392, 9.137, 11.494], [6.641, 9.567, 5.264], [3.904, 3.24, 8.472], [10.012, 4.357, 8.842], [6.804, 9.954, 9.706], [6.643, 8.289, 7.579], [4.281, 6.752, 9.528], [10.34, 4.006, 12.473], [1.288, 7.519, 11.759], [7.672, 0.173, 7.371], [1.138, 3.793, 11.503], [0.144, 10.117, 7.578], [0.609, 8.67, 5.41], [5.844, 3.1, 6.708], [0.024, 8.908, 8.659], [0.727, 7.261, 6.21], [7.322, 1.73, 5.185], [10.285, 6.911, 11.594], [3.72, 3.234, 11.439], [3.506, 5.771, 10.573], [1.306, 0.767, 5.653], [0.179, 10.134, 5.948], [4.304, 9.021, 11.59], [0.671, 2.4, 7.626], [6.035, 1.996, 16.669], [3.73, 6.478, 6.477], [7.495, 7.1, 5.451], [4.726, 1.064, 9.692], [7.357, 3.101, 6.091], [2.786, 0.777, 18.014], [7.625, 9.26, 20.745], [7.471, 7.297, 24.275], [2.931, 3.85, 20.882], [10.129, 7.442, 19.171], [8.619, 2.047, 24.703], [9.964, 5.626, 20.895], [8.945, 3.799, 22.89], [4.705, 8.197, 18.0], [7.693, 6.787, 19.618], [3.368, 5.544, 24.701], [0.971, 3.795, 22.697], [0.932, 9.047, 24.656], [6.378, 7.968, 16.666], [4.319, 2.32, 17.961], [8.62, 9.046, 24.703], [1.287, 4.655, 17.814], [6.22, 3.8, 22.691], [1.166, 0.38, 20.68], [8.997, 9.199, 19.421], [1.269, 7.313, 20.416], [7.471, 3.797, 24.277], [3.374, 9.051, 24.7], [6.178, 9.049, 24.644], [4.81, 9.05, 23.17], [5.547, 3.675, 18.71], [10.062, 9.048, 23.181], [3.374, 2.048, 24.699], [4.851, 9.513, 20.803], [3.69, 3.797, 22.882], [10.522, 0.208, 18.93], [7.945, 0.492, 18.949], [3.008, 3.85, 18.743], [3.695, 7.298, 22.89], [7.25, 1.917, 14.455], [4.81, 2.049, 23.17], [7.474, 0.296, 24.276], [0.93, 2.049, 24.658], [10.062, 2.048, 23.182], [2.224, 3.796, 24.28], [6.449, 0.335, 20.569], [10.008, 5.574, 12.445], [8.943, 7.301, 22.885], [6.174, 5.548, 24.647], [2.224, 7.297, 24.281], [6.221, 7.296, 22.689], [0.973, 7.3, 22.696], [4.633, 2.45, 13.96], [3.694, 0.3, 22.883], [2.261, 5.354, 16.153], [1.53, 3.003, 16.481], [2.229, 0.297, 24.282], [4.912, 2.284, 21.047], [3.946, 9.663, 19.054], [6.303, 6.122, 17.642], [10.121, 1.713, 21.039], [2.336, 1.918, 20.708], [0.926, 5.552, 24.648], [9.262, 1.822, 17.198], [8.616, 5.55, 24.7], [4.808, 5.547, 23.172], [9.095, 2.162, 19.418], [6.178, 2.05, 24.644], [4.786, 6.8, 15.725], [2.023, 5.548, 20.985], [6.229, 3.728, 20.576], [7.076, 7.71, 14.682], [8.947, 0.297, 22.891], [0.972, 0.296, 22.701], [6.222, 0.297, 22.69], [0.85, 1.348, 17.379], [10.058, 5.551, 23.176], [4.224, 3.495, 16.225], [2.069, 6.398, 18.618], [0.372, 3.051, 18.759], [7.488, 2.126, 20.76], [2.452, 3.827, 14.748], [6.412, 4.44, 14.881], [5.272, 0.692, 18.833], [8.862, 0.526, 11.87], [9.79, 5.37, 17.849], [9.036, 5.803, 19.41], [8.204, 4.173, 19.553], [7.788, 0.385, 16.583], [4.712, 5.064, 20.948], [0.673, 0.457, 15.64], [5.722, 4.881, 11.725], [10.434, 0.986, 13.781], [5.487, 6.491, 13.828], [8.714, 10.139, 14.502], [0.192, 3.519, 13.968], [2.261, 9.082, 20.041], [7.765, 9.125, 12.971], [10.39, 9.074, 21.052], [0.652, 9.919, 12.67], [4.347, 5.8, 17.803], [5.897, 2.814, 15.039], [6.108, 9.862, 16.077], [4.472, 8.106, 12.878]]}, "run_times": ["melt and quench of 2 cells with the learned potential PET-MAD, 64 runs (171 atoms): 2,659 to 7,281 s each on 4 vCPUs (AMD EPYC, Intel Xeon).", "r²SCAN relaxation, 127 runs (171 atoms): 703 to 15,956 s each on 16 vCPUs (AMD EPYC, Intel Xeon).", "HSE06 single point, 4 runs (171 atoms): 905 to 3,491 s each on 16 vCPUs (AMD EPYC, Intel Xeon).", "r²SCAN relaxation, with no result as it passed its time limit: 21,604 s on 16 vCPUs (AMD EPYC)."]}